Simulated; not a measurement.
{"formula": "Y2RuPtC", "space_group": "P4/mmm", "property": "electric field gradients and quadrupole couplings", "method": {"name": "r²SCAN", "program": "dft", "known_error": "These runs use the DFT code's usual PAW data, as the ground state did."}, "notes": ["The gradients are for atoms at rest. Vzz is the tensor's principal value of largest size. A coupling is the size of eQVzz/h, for the isotope's tabulated quadrupole moment Q (Stone, IAEA, INDC(NDS)-0833, 2021).", "Spin–orbit coupling is left out, which can move the gradients at and beside Pt. In our tests it moved some heavy elements' by next to nothing, and Bi's in Bi₂Se₃ by over half.", "We haven't compared a gradient at Pt with measurement, so the known error doesn't cover it.", "The gradients are those of the magnetic state, whose order, uneven filling of the orbitals or slight distortion can give a site a gradient or an asymmetry that the structure's symmetry forbids. Where it makes a site's atoms differ, the largest is given. An NQR line leaves out the hyperfine field of that order, which would split it."], "caution": "Some of these results are doubtful; see the notes after them.", "structure": {"cell": {"a": 4.92, "c": 3.823}, "sites": [["Y", "2e", 0, 0.5, 0.5], ["Ru", "1a", 0, 0, 0], ["Pt", "1c", 0.5, 0.5, 0], ["C", "1b", 0, 0, 0.5]], "relaxed_in": "r²SCAN", "starting_structure": "a calculated one from the Alexandria database"}, "values": {"sites": {"Y": {"Vzz_1e21_V_per_m2": -13.5, "asymmetry": 0.5}, "Ru": {"Vzz_1e21_V_per_m2": -32.0, "asymmetry": 0.0, "isotope": "101Ru", "quadrupole_coupling_size_MHz": 355, "highest_NQR_line_MHz": 107}, "Pt": {"Vzz_1e21_V_per_m2": 15.6, "asymmetry": 0.0, "Vzz_axis": "along c"}, "C": {"Vzz_1e21_V_per_m2": -3.41, "asymmetry": 0.0}}}, "ground_state": {"method": "r²SCAN", "program": "dft", "energy_above_hull_meV_per_atom": 95, "magnetic_order": "antiferromagnetic", "kind_of_order_is_decided_in_this_method": false}, "notes_on_the_results": {"notes": ["By Löwdin's projections in the DFT code, Pt's d orbitals hold 9.09 electrons, and dxy + dx²−y² − (dxz + dyz)/2 − dz² is +0.04, with z along the axis of Vzz. These counts move charge from anions to cations, so they compare only between sites with like neighbours, and to about 0.03 electron. A positive imbalance makes Vzz more positive, but uneven p orbitals, which aren't counted, often outweigh it.", "The gradient at Pt is what is left of large parts that cancel.", "At Y, Ru and C, a coarser mesh of k-points may change the gradient by up to a quarter, or by 0.04 × 10²¹ V/m² where it is small.", "The remaining notes are on the crystal's structure and ground state.", "The magnetic order is undecided, since the lowest states are too close to rank with confidence. Only some starts reach its moments, and DFT often gives such a metal moments that the real one lacks, so this one's may not be real."]}, "run_times": {"this_property": ["r²SCAN single point with electric field gradients (10 atoms, 2,156 k-points, spin-polarised): 1.7 min on 16 vCPUs (Intel Xeon).", "r²SCAN single point with electric field gradients on a coarser k-mesh as a check (10 atoms, 1,000 k-points, spin-polarised): 3.0 min on 4 vCPUs (Intel Xeon).", "r²SCAN single point (10 atoms, 450 k-points, spin-polarised): 85 s on 4 vCPUs (Intel Xeon).", "Together these used 45 vCPU-minutes."]}}